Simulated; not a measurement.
{"material": "amorphous Sb₃₃As₁₉Te₄₈", "family": "selector and phase-change alloys", "design": {"base": "Te", "second": "Sb", "second_percent": 33, "third": "As", "third_percent": 19, "fourth": null, "fourth_percent": 0}, "nominal_atomic_percent": {"As": 19.0, "Sb": 33.0, "Te": 48.0}, "method": "One cell of this glass, which learned potentials quenched from the melt and DFT then relaxed. One cell's values scatter about the glass's. The melts were cooled under a load, which was chosen to bring six trial glasses near their measured densities. So fast a quench leaves more disorder than a real glass has, and the composition may really crystallise or unmix. VASP then calculated the cells in r²SCAN+rVV10 at one k-point, without spin. A cell counts as relaxed if no force is over 0.15 eV/Å. A learned potential proposes how the ions follow a strain or a field, and directions in which it slides are pinned. That can leave one cell's modulus a fifth too high. The moduli are Voigt's averages, an upper bound. Neighbours are counted within 0.4 Å of the sum of their covalent radii but not across four-membered rings, and their means are over the atoms. The mean bond length averages each kind of bond's median. The formation energy is from the elements' crystals and molecules, whose runs had their own cutoff and k-meshes, with no correction. The electrons' responses are plain r²SCAN's. The spectrum is of independent electrons on a finer mesh, with the empty bands raised by HSE06's shift. Tauc's line is fitted where α is 100,000 to 400,000 per cm. The index is at 1550 nm, from that spectrum alone. The index leaves out the defects' absorption, below the Tauc gap or under 0.25 eV in r²SCAN. A nearly gapless cell's index can be a fifth from the others'.", "check_against_measurements": {"summary": "Against measurements on chalcogenide films and glasses, this method's mean error, and its root-mean-square error in a change, were: density 3% low and 4% (32 cases, and 1 with no value); Young's modulus 14% low and 20% (32 cases); index 7% high and 11% (18 cases); dielectric constant κ 4% high and 24% (8 cases, and 2 with no value); Tauc gap 22% low and 29% (27 cases). Over amorphous materials of all sorts, they were 1% high and 2% for 50 bond lengths, and 1% high and 13% for 53 coordination numbers. Between like materials the Tauc gap did no better than predicting no change. There were too few cases to judge dielectric constant κ. No formation energy or thermal conductivity was compared.", "properties": {"density": {"bar": "met", "least_change_taken_as_resolved": "10%"}, "Young's modulus": {"bar": "missed, with an error in a change of 20%, against a bar of 13% and 44% for predicting no change", "least_change_taken_as_resolved": "22%"}, "refractive index": {"bar": "missed, with an error in a change of 11%, against a bar of 3.5% and 22% for predicting no change", "least_change_taken_as_resolved": "13%"}, "mean bond length": {"bar": "missed, with an error in a change of 2.7% among films, against a bar of 2% and 22% for predicting no change", "least_change_taken_as_resolved": "4%"}, "mean coordination number": {"bar": "missed, with an error in a change of 13% (15% among films), against a bar of 10% and 69% for predicting no change", "least_change_taken_as_resolved": "17%"}}, "failed": {"Tauc gap, between like materials": "an error in a change of 29%, against a bar of 9% and 24% for predicting no change"}}, "atoms_in_the_cell": {"As": 19, "Sb": 33, "Te": 48}, "density_g_per_cm3": 5.683, "youngs_modulus_gpa": 22.112, "mean_coordination": 2.74, "mean_bond_length_angstrom": 2.815, "formation_energy_ev_per_atom": 0.041, "bulk_modulus_gpa": 18.67, "shear_modulus_gpa": 8.487, "failures": [], "structure_from_the_learned_potential": {"cubic_cell_side_angstrom": 14.778, "positions_angstrom": {"As": [[3.778, 8.266, 4.981], [6.019, 4.679, 14.061], [13.201, 12.133, 8.206], [1.623, 9.232, 4.233], [13.608, 2.773, 6.723], [6.291, 5.179, 1.727], [8.53, 14.066, 12.258], [9.22, 4.689, 14.341], [8.268, 1.682, 11.611], [2.412, 12.838, 12.697], [2.642, 11.437, 4.662], [5.634, 10.178, 12.379], [6.07, 14.085, 12.658], [8.771, 5.049, 1.913], [5.902, 13.063, 10.425], [5.092, 3.668, 8.427], [3.163, 8.957, 7.302], [3.5, 11.384, 6.984], [1.226, 2.879, 7.436]], "Sb": [[0.761, 3.268, 10.051], [0.35, 10.884, 9.589], [8.009, 9.531, 9.154], [7.075, 14.024, 1.418], [14.155, 9.943, 1.328], [5.641, 0.714, 9.303], [0.459, 13.586, 4.638], [8.451, 10.615, 11.81], [7.306, 3.512, 6.857], [3.247, 12.656, 10.18], [12.475, 8.569, 12.228], [1.604, 0.593, 12.942], [4.988, 10.923, 3.456], [4.602, 6.223, 7.935], [6.147, 14.55, 5.408], [11.418, 12.08, 2.631], [11.101, 10.948, 6.355], [3.077, 7.452, 1.523], [3.325, 3.936, 14.153], [10.821, 2.531, 11.158], [8.693, 2.446, 3.021], [10.088, 6.256, 6.96], [11.403, 13.374, 9.869], [14.627, 6.267, 13.957], [0.771, 5.529, 7.047], [5.006, 12.011, 14.197], [14.6, 12.205, 12.133], [1.355, 1.739, 1.818], [11.78, 4.695, 3.358], [6.544, 4.433, 10.584], [9.344, 8.005, 3.462], [11.731, 3.604, 14.181], [6.118, 7.677, 13.42]], "Te": [[0.273, 13.857, 7.592], [7.948, 0.786, 7.584], [8.738, 14.176, 3.659], [11.074, 13.834, 6.119], [7.644, 6.956, 5.586], [14.322, 0.516, 10.699], [9.15, 12.255, 8.367], [3.177, 2.037, 11.067], [11.771, 7.499, 4.88], [4.575, 13.673, 2.899], [12.86, 4.824, 8.27], [2.1, 1.233, 4.492], [13.37, 12.877, 0.539], [14.088, 8.263, 9.942], [3.716, 1.106, 0.293], [7.455, 11.295, 0.796], [8.897, 8.241, 13.25], [2.861, 10.283, 1.218], [3.346, 5.686, 5.316], [5.987, 2.542, 4.321], [10.258, 3.202, 5.301], [12.694, 0.115, 4.164], [12.166, 0.485, 12.754], [0.157, 9.578, 13.335], [3.855, 0.182, 7.198], [0.144, 7.054, 1.894], [11.321, 9.64, 1.062], [2.923, 6.903, 13.518], [6.13, 7.246, 10.424], [11.749, 2.162, 1.771], [11.82, 6.278, 0.317], [6.241, 7.845, 1.672], [11.295, 1.27, 8.691], [9.027, 4.474, 9.279], [2.903, 4.309, 2.122], [1.092, 13.471, 1.507], [9.832, 14.448, 14.51], [14.341, 4.058, 4.454], [0.583, 9.006, 6.689], [13.37, 10.935, 4.341], [2.26, 6.097, 9.547], [0.097, 3.521, 13.757], [10.53, 8.381, 8.876], [3.595, 9.887, 10.759], [6.039, 11.296, 6.27], [11.402, 11.129, 11.957], [9.012, 10.747, 4.293], [7.604, 2.489, 14.142]]}}, "structure_relaxed_by_dft": {"cubic_cell_side_angstrom": 15.007, "positions_angstrom": {"As": [[3.826, 8.185, 5.353], [6.339, 4.557, 14.063], [13.431, 12.48, 8.346], [1.735, 8.935, 4.286], [13.445, 3.02, 6.945], [6.499, 4.987, 1.512], [8.674, 14.295, 12.217], [9.599, 5.548, 14.56], [8.358, 1.766, 11.733], [2.549, 12.981, 12.796], [2.489, 11.285, 4.554], [5.867, 10.273, 12.463], [6.257, 14.17, 12.657], [8.915, 5.603, 1.733], [6.046, 13.106, 10.45], [5.183, 3.567, 8.688], [2.941, 8.988, 7.543], [3.258, 11.398, 6.952], [0.837, 2.806, 7.639]], "Sb": [[0.558, 3.3, 10.274], [0.344, 11.149, 9.666], [8.379, 9.959, 9.34], [7.277, 14.239, 1.175], [14.41, 10.122, 1.255], [5.639, 0.552, 9.426], [0.539, 13.973, 4.967], [8.692, 10.935, 12.073], [7.329, 3.432, 7.026], [3.403, 12.706, 10.255], [12.604, 8.705, 12.309], [1.725, 0.494, 13.091], [4.904, 10.963, 3.401], [4.536, 6.082, 8.165], [6.103, 14.411, 5.586], [11.731, 12.366, 2.64], [11.448, 11.333, 6.361], [3.104, 7.301, 1.623], [3.63, 3.857, 14.312], [10.886, 2.711, 11.285], [8.548, 2.478, 3.206], [10.314, 6.582, 7.223], [11.658, 13.663, 10.091], [0.155, 6.439, 13.843], [0.67, 5.524, 7.225], [5.187, 12.025, 14.364], [14.951, 12.433, 12.3], [1.292, 1.447, 1.811], [11.774, 4.746, 3.381], [6.74, 4.411, 10.767], [9.273, 8.4, 3.845], [12.279, 3.69, 14.314], [6.276, 7.74, 13.372]], "Te": [[0.224, 14.331, 7.929], [7.999, 0.77, 7.852], [8.953, 14.669, 3.421], [11.282, 14.212, 6.142], [7.782, 7.428, 6.073], [14.401, 0.462, 10.958], [9.415, 12.54, 8.482], [3.046, 2.018, 11.088], [11.771, 7.804, 4.998], [4.648, 13.768, 3.093], [13.04, 5.143, 8.572], [2.124, 1.429, 4.463], [13.678, 13.18, 0.548], [14.399, 8.53, 10.112], [3.759, 1.064, 0.286], [7.509, 11.432, 0.956], [9.024, 8.488, 13.55], [3.233, 10.348, 1.056], [3.328, 5.589, 5.55], [5.999, 2.384, 4.524], [10.277, 3.233, 5.348], [13.116, 0.354, 4.418], [12.415, 0.732, 13.001], [0.087, 9.761, 13.488], [3.871, 0.104, 7.237], [14.95, 7.147, 1.55], [11.563, 9.9, 1.2], [3.018, 6.971, 13.784], [6.387, 7.243, 10.494], [11.983, 2.349, 1.754], [11.989, 6.406, 0.356], [6.033, 7.546, 1.668], [11.475, 1.284, 8.899], [9.171, 4.53, 9.347], [3.25, 4.37, 2.032], [1.088, 13.574, 1.826], [9.775, 14.465, 14.598], [14.33, 4.273, 4.666], [0.44, 8.929, 6.605], [13.711, 11.318, 4.41], [2.202, 5.964, 9.809], [0.172, 3.662, 14.154], [10.853, 8.665, 9.174], [3.828, 9.954, 10.839], [5.854, 11.427, 6.534], [11.591, 11.283, 12.214], [9.158, 11.187, 4.516], [7.954, 2.411, 14.26]]}}, "run_times": ["melt and quench on a learned NEP in LAMMPS, and an anneal on PET-MAD-S 1.6, 6 runs (100 atoms): 931 to 1,279 s each on 4 vCPUs (AMD EPYC).", "r²SCAN+rVV10 relaxation in VASP, 6 runs (100 atoms): 806 to 1,914 s each on 16 vCPUs (AMD EPYC, Intel Xeon).", "r²SCAN response to a field in VASP, with no result, 3 runs: 200 to 14,598 s each on 16 vCPUs (AMD EPYC, Intel Xeon).", "r²SCAN+rVV10 elastic constants in VASP, 6 runs (100 atoms): 1,150 to 2,365 s each on 16 vCPUs (AMD EPYC, Intel Xeon).", "HSE06 levels in VASP, 4 runs (100 atoms): 201 to 245 s each on 16 vCPUs (AMD EPYC).", "r²SCAN optical spectrum in VASP, 4 runs (100 atoms): 654 to 959 s each on 16 vCPUs (AMD EPYC).", "r²SCAN response to a field in VASP (100 atoms): 7,958 s on 16 vCPUs (AMD EPYC).", "r²SCAN+rVV10 force constants in VASP (100 atoms): 558 s on 16 vCPUs (Intel Xeon)."]}